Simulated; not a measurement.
{"formula": "Mn3Pt4Au", "space_group": "Pmmm", "property": "plasma frequency and Fermi velocity", "method": {"name": "r²SCAN", "program": "The DFT code and BoltzTraP2 26.3.1", "known_error": "In our tests on 28 metals, its plasma frequencies missed the measured ones by 13% in the median and were mostly too high, most of all in the magnets Fe and FeSn, at 1.7 and 2.6 times the measured."}, "notes": ["BoltzTraP2 interpolated the bands from 693 irreducible k-points. The sums over the Fermi surface are at 300 K, without spin–orbit coupling. The plasma frequency is Drude's, unscreened. All electrons are taken to have one mean free path λ, which isn't calculated. Correlations that make electrons heavier are left out.", "These are the figures of the magnetic order that is given, and can change much with that order.", "The remaining notes are on the crystal's structure and ground state.", "r²SCAN can give a metal moments that are too large, or that the real one lacks, and can choose the wrong order.", "r²SCAN's large moments on Mn made several metals' volumes over 5% too large in our tests."], "values": {"plasma_frequency_eV": 4.38, "rms_fermi_velocity_1e5_m_per_s": 6.86, "resistivity_times_mean_free_path_1e-16_ohm_m2": 18.8, "lowest_plasma_frequency_eV": 3.88, "highest_plasma_frequency_eV": 5.04, "resistivity_times_mean_free_path_along_best_axis_1e-16_ohm_m2": 14.8, "resistivity_times_mean_free_path_along_worst_axis_1e-16_ohm_m2": 22.2, "spin_polarisation_of_current_percent": 43}, "structure": {"cell": {"a": 3.779, "b": 4.005, "c": 8.012}, "sites": [["Mn", "1a", 0, 0, 0], ["Mn", "2r", 0, 0.5, 0.2504], ["Pt", "1f", 0.5, 0.5, 0], ["Pt", "1h", 0.5, 0.5, 0.5], ["Pt", "2s", 0.5, 0, 0.2403], ["Au", "1c", 0, 0, 0.5]], "relaxed_in": "r²SCAN", "starting_structure": "a calculated one from the Alexandria database"}, "ground_state": {"method": "r²SCAN", "program": "dft", "energy_above_hull_meV_per_atom": 10, "magnetic_order": "ferrimagnetic"}, "notes_on_the_results": {"notes": ["The plasma frequency is 5.04 eV along b, 4.15 along a and 3.88 along c, with a root mean square of 4.38.", "The resistivity times λ is 14.8 × 10⁻¹⁶ Ω m² along b, 21.3 along c and 22.2 along a, with a harmonic mean of 18.8.", "The mean plasma frequency is 3.71 eV for the majority spin and 2.34 eV for the minority spin, which add in squares. In these sums the two spins have 0.15 and 0.09 states per eV and atom, with root-mean-square velocities of 7.27 and 6.07 × 10⁵ m/s. With one relaxation time, the current's spin polarisation is 43%, in favour of the majority spin."]}, "run_times": {"this_property": ["r²SCAN single point with band energies, 6 runs (8 atoms, 648 k-points, spin-polarised): from 16 s (bands at 115 k-points) to 62 s (bands at 288 k-points) on 16 vCPUs, summing to 3.2 min.", "BoltzTraP2, band interpolation and Boltzmann transport, 3 runs (8 atoms, 11 bands): from 10 s (115 irreducible k-points) to 18 s (693 irreducible k-points) on 4 vCPUs (AMD EPYC), summing to 40 s.", "Together these used 54 vCPU-minutes."]}}